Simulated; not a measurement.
{"formula": "Ba2Pd5Bi3", "space_group": "Ibam", "property": "Bader charges", "method": {"name": "r²SCAN+rVV10, with Bader's analysis of the density", "program": "our DFT code", "known_error": "In our tests on over 100 crystals, our DFT code's and VASP's mean charges of an element differed by 0.01 e in the median, and by about 0.3 e at most, in perchlorates, where our DFT code's match a calculation with all the electrons."}, "notes": ["Sites are numbered by element in the order of the structure's list, and are given only where an element's atoms differ by 0.05 e or more.", "A Bader charge is not an oxidation state: in a salt it's usually smaller, and in an alloy it also counts how the atoms share the space.", "Our own script averages the atoms' charges, and gives any maximum of the density on a bond between two like atoms of a non-metal or metalloid to those atoms.", "Electrons between the atoms, as in an electride, count as an atom's unless the density has a maximum there.", "The values leave out spin–orbit coupling."], "structure": {"cell": {"a": 10.998, "b": 12.98, "c": 6.912}, "sites": [["Ba", "8j", 0.2339, 0.1275, 0], ["Pd", "4a", 0, 0, 0.25], ["Pd", "8g", 0, 0.2719, 0.25], ["Pd", "8j", 0.1469, 0.3863, 0], ["Bi", "4b", 0.5, 0, 0.25], ["Bi", "8j", 0.1086, 0.8623, 0]], "relaxed_in": "r²SCAN+rVV10", "starting_structure": "a calculated one from the Alexandria database"}, "values": {"mean_charges_e": {"Ba": 1.3, "Pd": -0.54, "Bi": 0.04}, "charges_of_unlike_sites_e": {"Pd1": -0.56, "Pd2": -0.47, "Pd3": -0.6, "Bi1": 0.11, "Bi2": 0.0}, "mean_basin_volumes_Å3": {"Ba": 26.3, "Pd": 22.8, "Bi": 26.7}}, "ground_state": {"method": "r²SCAN+rVV10", "program": "our DFT code", "energy_above_hull_meV_per_atom": 47, "magnetic_order": "none"}, "run_times": {"this_property": ["Our DFT code, r²SCAN+rVV10 single point with Bader charges (20 atoms, 192 k-points): 43 s on 16 vCPUs (Intel Xeon)."]}}